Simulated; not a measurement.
{"formula": "LaTaO4", "space_group": "P2_1/c", "property": "point defect", "of": {"defect": "W on Ta's site"}, "method": {"name": "DD-RSH-CAM supercell at one k-point, with the atoms held where r²SCAN left them after a search in PBEsol, and corrected for its size", "program": "VASP 6.6.1, with our DFT code for the band gap and the permittivities, and pydefect 0.10.1 for the correction", "known_error": "Seventeen donors' levels were 0.19 eV from measured ones on average, but the six deeper than 0.1 eV were 0.4 off and the worst 1.7."}, "notes": ["Charges from +1 to −3 were calculated, in a supercell of 48 atoms whose images lie 9.5 Å apart. There, at one mean-value k-point, away from Γ, VASP relaxed 20 defect structures with PBEsol, and then, with r²SCAN, the best at each charge that the defect held. A relaxation stops, often at its first step in the second functional, once it is predicted to gain under 4 meV more in the first or 8 meV in the second, and that gain is counted. One that runs out of steps may have up to 50 meV left. The size correction (after Kumagai and Oba) uses a static permittivity of 28 to 120 by axis.", "VASP then ran DD-RSH-CAM on five of the defect's structures and on the perfect cell, with the atoms held. Those are the states that were stable in r²SCAN or might become so, with any other spin that lay lowest in PBEsol but that neither of the two could hold, and the hybrid hasn't tested any other charge. The valence-band top is the perfect cell's highest level, moved by r²SCAN's step from its k-point to the true top, and the gap of 6.2 eV is DD-RSH-CAM's by our DFT code. These values leave out spin–orbit coupling, which narrows the ground state's gap by 0.05 eV. DD-RSH-CAM's share of exact exchange falls from 100% at short range to 21% at long range, which is the inverse of the crystal's electronic permittivity, and is half way between at 0.3 Å. Where a band edge is made of d levels whose shell isn't full, DD-RSH-CAM's gap can be far too wide: by 1 to 3 eV in the monoxides from MnO to NiO (Liu et al., 2020, J. Phys.: Condens. Matter 32, 015502). In our tests it is 0.7 eV too wide in TiO₂, whose shell is empty, and in LiCoO₂, whose cobalt has no moment, it is 6.5 eV where HSE06 gives 4.2.", "Where W has a partly filled d or f shell, its levels are less sure, since its structures and spins come from semilocal functionals, and a hybrid too can misplace such a shell.", "Each charge's spin was chosen at a k-point that splits degenerate levels, and in PBEsol unless another came close there, so a higher one may be the true one. Only the nearest neighbours are listed, so longer bonds may be left out.", "The remaining notes are on the crystal's structure and ground state.", "In a wide-gap oxide of Ti, V, Nb, Ta, Mo or W, the gap in r²SCAN is typically 0 to 15% below the measured edge of absorption, by our tests."], "caution": "Some of these results are doubtful; see the notes after them.", "structure": {"cell": {"a": 7.67, "b": 5.576, "c": 7.822, "beta": 101.4}, "sites": [["La", "4e", 0.1552, 0.2275, 0.4027], ["Ta", "4e", 0.3329, 0.7344, 0.197], ["O", "4e", 0.1183, 0.5171, 0.1686], ["O", "4e", 0.1649, -0.01, 0.1368], ["O", "4e", 0.332, 0.6662, 0.9479], ["O", "4e", 0.4474, 0.083, 0.7894]], "relaxed_in": "r²SCAN", "starting_structure": "a measured one from the Crystallography Open Database"}, "values": {"host_band_gap_eV": 6.18, "stable_charges": [1, 0, -1, -2], "transition_levels": [{"charges": "+1/0", "above_valence_band_eV": 4.18, "below_conduction_band_eV": 2.0}, {"charges": "0/-1", "above_valence_band_eV": 4.6, "below_conduction_band_eV": 1.58}, {"charges": "-1/-2", "above_valence_band_eV": 5.36, "below_conduction_band_eV": 0.82}]}, "ground_state": {"method": "r²SCAN", "program": "our DFT code", "energy_above_hull_meV_per_atom": 0, "magnetic_order": "none"}, "notes_on_the_results": {"notes": ["As the Fermi level rises through the gap, the defect's charge goes from +1 to 0, then −1, then −2. (+1/0) lies 4.18 eV above the valence-band top and 2.00 eV below the conduction-band bottom. (0/−1) lies 4.60 eV above the valence-band top and 1.58 eV below the conduction-band bottom. (−1/−2) lies 5.36 eV above the valence-band top and 0.82 eV below the conduction-band bottom.", "Counting from the valence-band top, the study from r²SCAN's energies, in HSE06's gap of 5.0 eV, has (+1/0) at 3.86 eV; (0/−1) at 4.06 eV; (−1/−2) at 4.70 eV. That puts (+1/0) 1.16 eV, (0/−1) 0.97 eV and (−1/−2) 0.33 eV below HSE06's conduction-band bottom.", "At a charge of +1, it has 6 O at 1.87 to 1.98 Å, where Ta had 6 O at 1.92 to 2.04 Å. At a charge of 0, with one unpaired electron and 82% of the atoms' spin on one W, it has 6 O at 1.88 to 2.05 Å, where Ta had 6 O at 1.92 to 2.04 Å. At a charge of −1, with two unpaired electrons and 86% of the atoms' spin on one W, it has 6 O at 1.93 to 2.05 Å, where Ta had 6 O at 1.92 to 2.04 Å. At a charge of −2, with three unpaired electrons and 83% of the atoms' spin on one W, it has 6 O at 2.05 to 2.09 Å, where Ta had 6 O at 1.92 to 2.04 Å.", "At a charge of −2, DD-RSH-CAM leaves a force of 1.2 eV/Å, net of any in the perfect cell, on an atom, so that state might gain up to some tenths of an eV by relaxing."]}, "run_times": {"this_property": ["Our DFT code, r²SCAN DFPT permittivity and Born charges with their ground state (24 atoms, 32 k-points, further k-points of its own for the field's response): 34 s on 16 vCPUs (AMD EPYC).", "Our DFT code, RPA@r²SCAN dielectric matrix at one q-point with its ground state (24 atoms, 2 k-points, 1,368 empty bands, 150 eV screening cutoff): 27 s on 16 vCPUs (AMD EPYC).", "Our DFT code, DD-RSH-CAM single point (24 atoms, 18 k-points): 78 s on 16 vCPUs (AMD EPYC).", "Our DFT code, DD-RSH-CAM's screened stand-in single point with band energies (24 atoms, 18 k-points, bands at 5 k-points): 2.9 min on 16 vCPUs (Intel Xeon).", "Our DFT code, r²SCAN single point (24 atoms, 32 k-points): 9 s on 4 vCPUs (AMD EPYC 9R45).", "Our DFT code, HSE06 single point with band energies (24 atoms, 18 k-points, bands at 5 k-points): 2.4 min on 16 vCPUs (AMD EPYC).", "Our DFT code, r²SCAN single point with band energies (24 atoms, 54 k-points, bands at 4 k-points): 18 s on 4 vCPUs (Intel Xeon Platinum 8488C).", "Our DFT code, r²SCAN DFPT Γ-point phonons, permittivity and Born charges with their ground state (24 atoms, 32 k-points, further k-points of its own for the field's response): 7.3 min on 4 vCPUs (Intel Xeon Platinum 8488C).", "Our DFT code, r²SCAN DFPT Γ-point phonons with their ground state (24 atoms, 120 k-points): 90 s on 16 vCPUs (AMD EPYC).", "pydefect, finite-size charge corrections, 26 runs: 2 to 3 s each on 4 vCPUs, summing to 54 s.", "Its runs, timed or not, include those on the perfect crystal, and the semilocal search for the defect's structures."]}}